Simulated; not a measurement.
{"formula": "ScAl2Sn", "space_group": "I4/mmm", "property": "Bader charges", "method": {"name": "r²SCAN, with Bader's analysis of the density", "program": "our DFT code", "known_error": "In our tests on over 100 crystals, our DFT code's and VASP's mean charges of an element differed by 0.01 e in the median, and by about 0.3 e at most, in perchlorates, where our DFT code's match a calculation with all the electrons."}, "notes": ["A Bader charge is not an oxidation state: in a salt it's usually smaller, and in an alloy it also counts how the atoms share the space.", "Our own script averages the atoms' charges, and gives any maximum of the density on a bond between two like atoms of a non-metal or metalloid to those atoms.", "Electrons between the atoms, as in an electride, count as an atom's unless the density has a maximum there.", "The values leave out spin–orbit coupling.", "The remaining notes are on the crystal's structure and ground state.", "r²SCAN puts grey tin, the reference for Sn, about 0.1 eV per atom too far below white tin, the metal (against the real difference in Mehl et al., arXiv:2010.07168). So a metal's formation energy can be about 0.1 eV too high for each Sn atom, as our fit to measured intermetallics also finds, with a wide scatter. That changes its energy above the hull only where elemental Sn is a competing phase."], "values": {"mean_charges_e": {"Sc": 1.33, "Al": -0.17, "Sn": -0.99}, "mean_basin_volumes_Å3": {"Sc": 11.8, "Al": 19.3, "Sn": 26.9}}, "structure": {"cell": {"a": 4.066, "c": 9.35}, "sites": [["Sc", "2a", 0, 0, 0], ["Al", "4d", 0, 0.5, 0.25], ["Sn", "2b", 0, 0, 0.5]], "relaxed_in": "r²SCAN", "starting_structure": "a calculated one from the Alexandria database"}, "ground_state": {"method": "r²SCAN", "program": "our DFT code", "energy_above_hull_meV_per_atom": 96, "magnetic_order": "none"}, "run_times": {"this_property": ["Our DFT code, r²SCAN single point with Bader charges (4 atoms, 3,087 k-points): 20 s on 4 vCPUs (Intel Xeon)."]}}